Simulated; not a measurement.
{"formula": "Ta3Mo", "space_group": "Pmma", "property": "plasma frequency and Fermi velocity", "method": {"name": "r²SCAN", "program": "The DFT code and BoltzTraP2 26.3.1", "known_error": "In our tests on 28 metals, its plasma frequencies missed the measured ones by 13% in the median and were mostly too high, most of all in the magnets Fe and FeSn, at 1.7 and 2.6 times the measured."}, "notes": ["BoltzTraP2 interpolated the bands from 1690 irreducible k-points. The sums over the Fermi surface are at 300 K, without spin–orbit coupling. The plasma frequency is Drude's, unscreened. All electrons are taken to have one mean free path λ, which isn't calculated. Correlations that make electrons heavier are left out."], "values": {"plasma_frequency_eV": 6.25, "rms_fermi_velocity_1e5_m_per_s": 5.51, "resistivity_times_mean_free_path_1e-16_ohm_m2": 7.43, "lowest_plasma_frequency_eV": 4.8, "highest_plasma_frequency_eV": 7.59, "resistivity_times_mean_free_path_along_best_axis_1e-16_ohm_m2": 5.04, "resistivity_times_mean_free_path_along_worst_axis_1e-16_ohm_m2": 12.7}, "structure": {"cell": {"a": 4.629, "b": 3.248, "c": 9.232}, "sites": [["Ta", "2e", 0.25, 0, 0.1174], ["Ta", "2e", 0.25, 0, 0.6367], ["Ta", "2f", 0.25, 0.5, 0.3798], ["Mo", "2f", 0.25, 0.5, 0.8746]], "relaxed_in": "r²SCAN", "starting_structure": "a calculated one from the Alexandria database"}, "ground_state": {"method": "r²SCAN", "program": "dft", "energy_above_hull_meV_per_atom": 17, "magnetic_order": "none"}, "notes_on_the_results": {"notes": ["The plasma frequency is 7.59 eV along b, 6.06 along a and 4.80 along c, with a root mean square of 6.25. On their own k-mesh, these sums have 0.86 states per eV and atom at the Fermi level.", "The resistivity times λ is 5.04 × 10⁻¹⁶ Ω m² along b, 7.89 along a and 12.7 along c, with a harmonic mean of 7.43.", "The remaining notes are on the crystal's structure and ground state.", "Another structure of this formula, one from Alexandria in space group Immm, lies 9 meV per atom below the crystal."]}, "run_times": {"this_property": ["r²SCAN single point with band energies (8 atoms, 324 k-points, bands at 107 k-points): 26 s on 4 vCPUs (Intel Xeon).", "r²SCAN single point with band energies, 7 runs (8 atoms, 324 k-points): from 8 s (bands at 632 k-points) to 26 s (bands at 845 k-points) on 16 vCPUs, summing to 1.9 min.", "BoltzTraP2, band interpolation and Boltzmann transport, 4 runs (8 atoms, 10 bands): from 8 s (107 irreducible k-points) to 21 s (1,690 irreducible k-points) on 4 vCPUs (AMD EPYC), summing to 46 s.", "Together these used 35 vCPU-minutes."]}}